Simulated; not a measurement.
{"formula": "Sr2Zr3O8", "space_group": "C2/m", "property": "point defect", "of": {"defect": "O vacancy", "site": ["O", "4i", 0.3972, 0, 0.5465]}, "method": {"name": "HSE06 supercell at one k-point, with the atoms held where r²SCAN left them after a search in PBEsol, and corrected for its size", "program": "VASP 6.6.1, with our DFT code for the band gap and the permittivities, and pydefect 0.10.1 for the correction", "known_error": "Seven anion vacancies' levels were 0.5 eV from measured ones on average."}, "notes": ["The remaining notes are on the crystal's structure and ground state.", "The gap in r²SCAN is typically 20 to 30% too narrow, by our tests."], "caution": "Some of these results are doubtful; see the notes after them.", "values": {"host_band_gap_eV": 5.5, "stable_charges": [2, 1, 0], "further_charges_may_be_stable": true, "transition_levels": [{"charges": "+2/+1", "above_valence_band_eV": 3.54, "below_conduction_band_eV": 1.96}, {"charges": "+1/0", "above_valence_band_eV": 4.41, "below_conduction_band_eV": 1.09}]}, "structure": {"cell": {"a": 11.857, "b": 6.581, "c": 5.492, "beta": 110.93}, "sites": [["Sr", "4i", 0.2801, 0, 0.842], ["Zr", "2a", 0, 0, 0], ["Zr", "4h", 0, 0.2631, 0.5], ["O", "4i", 0.0966, 0, 0.4079], ["O", "4i", 0.3972, 0, 0.5465], ["O", "8j", 0.1037, 0.2163, 0.8916]], "relaxed_in": "r²SCAN", "starting_structure": "a guess, made by putting other elements into a structure that a learned potential had relaxed, and scaling its cell"}, "ground_state": {"method": "r²SCAN", "program": "our DFT code", "energy_above_hull_meV_per_atom": 62, "magnetic_order": "none"}, "notes_on_the_results": {"notes": ["Charges from +2 to 0 were calculated, in a supercell of 65 atoms whose images lie 10.0 Å apart. There, at one mean-value k-point, away from Γ, VASP relaxed eight defect structures with PBEsol, and then, with r²SCAN, the best at each charge that the defect held. A relaxation stops, often at its first step in the second functional, once it is predicted to gain under 4 meV more in the first or 8 meV in the second, and that gain is counted. One that runs out of steps may have up to 50 meV left. The size correction (after Kumagai and Oba) uses a static permittivity of 9.8 to 19.8 by axis. Of three sites it is on the one that is lowest at a charge of +2, by 0.05 and 0.24 eV in PBEsol. Its other charges were started only there, and on another site its levels may differ.", "VASP then ran HSE06 on three of the defect's structures and on the perfect cell, with the atoms held. Those are the states that were stable in r²SCAN or might become so, and the hybrid hasn't tested any other charge. The valence-band top is the perfect cell's highest level, moved by r²SCAN's step from its k-point to the true top, and the gap of 5.5 eV is HSE06's by our DFT code.", "As the Fermi level rises through the gap, the defect's charge goes from +2 to +1, then 0. (+2/+1) lies 3.54 eV above the valence-band top and 1.96 eV below the conduction-band bottom. (+1/0) lies 4.41 eV above the valence-band top and 1.09 eV below the conduction-band bottom. No negative state was found to be stable in the gap.", "Counting from the valence-band top, the study from r²SCAN's energies, in the same gap, has (+2/+1) at 3.43 eV; (+1/0) at 4.41 eV.", "At a charge of +2, its 2 nearest Zr (at first 2.05 Å away) move about 0.3 Å outwards, and its nearest Sr (at first 2.48 Å away) moves about 0.3 Å outwards. At a charge of +1, with one unpaired electron and 61% of the atoms' spin on two Zr, its 2 nearest Zr (at first 2.05 Å away) move about 0.15 Å outwards, and its nearest Sr (at first 2.48 Å away) moves about 0.05 Å outwards. At a charge of 0, its 2 nearest Zr (at first 2.05 Å away) move about 0.05 Å outwards, and its nearest Sr (at first 2.48 Å away) moves about 0.05 Å inwards.", "No run was made at a negative charge, since the search stops where PBEsol shows no level of the defect's own for more electrons, so such a state isn't ruled out.", "HSE06 often makes so wide a gap too narrow, by a few tenths of an eV or, in the widest, by over 2 eV, so levels may lie further from one edge or both than is given, and one just inside the true gap may be missed."]}, "run_times": {"this_property": ["Our DFT code, r²SCAN single point (13 atoms, 48 k-points): 6 s on 4 vCPUs (AMD EPYC).", "Our DFT code, HSE06 single point with band energies (13 atoms, 30 k-points, bands at 6 k-points): 82 s on 16 vCPUs (AMD EPYC).", "Our DFT code, r²SCAN single point with band energies (13 atoms, 100 k-points, bands at 4 k-points): 10 s on 4 vCPUs (AMD EPYC).", "Our DFT code, r²SCAN DFPT Γ-point phonons, permittivity and Born charges with their ground state (13 atoms, 48 k-points, further k-points of its own for the field's response): 20 s on 16 vCPUs (AMD EPYC).", "pydefect, finite-size charge corrections, 10 runs: 2 to 3 s each on 4 vCPUs, summing to 23 s.", "Its runs, timed or not, include those on the perfect crystal, and the semilocal search for the defect's structures."]}}